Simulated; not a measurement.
{"formula": "Pb2Nb2O3(SeO3)4", "space_group": "C2/c", "property": "a calculation that gave no result", "of": "a U for most anions' p and metals' d shells, and the gap", "method": {"name": "ACBN0, starting from the crystal as relaxed in r²SCAN", "program": "Octopus 16.4", "in_general": "ACBN0 gives most anions' p shells and most metals' filled or filling d shells a U, from their Hartree–Fock energy, self-consistently in PBEsol without spin–orbit coupling. Its orbitals aren't orthogonalised, which can change gaps by 1 eV. A magnet starts from its ground state's order, and its orbitals' states aren't searched. On 67 crystals, four magnetic, our tests missed measured gaps by 0.5 eV on average, and by up to 2.4. Our own scripts read the gaps from them."}, "notes": ["Its times may leave out other runs that it had begun."], "structure": {"cell": {"a": 26.686, "b": 7.062, "c": 7.706, "beta": 94.37}, "sites": [["Pb", "8f", 0.2033, 0.1111, 0.3125], ["Nb", "8f", 0.071, 0.492, 0.2385], ["Se", "8f", 0.0797, 0.0754, 0.5147], ["Se", "8f", 0.1888, 0.3911, 0.9384], ["O", "4e", 0, 0.4974, 0.25], ["O", "8f", 0.0747, 0.2286, 0.6891], ["O", "8f", 0.0754, 0.2236, 0.3363], ["O", "8f", 0.0753, 0.4259, 0.0149], ["O", "8f", 0.1407, 0.0221, 0.5307], ["O", "8f", 0.1485, 0.4957, 0.2866], ["O", "8f", 0.217, 0.2343, 0.813], ["O", "8f", 0.2339, 0.4373, 0.4515]], "relaxed_in": "r²SCAN", "starting_structure": "a measured one from the Crystallography Open Database"}, "notes_on_the_results": {"notes": ["The calculation was stopped at our limit on time or memory, which doesn't show that ACBN0 fails here."]}, "run_times": {"this_calculation": ["Octopus, PBEsol ACBN0 self-consistent DFT+U ground state, unfinished (46 atoms, 2×2×2 k-mesh, 62×42×82 real-space grid): 5.8 h on 32 vCPUs (Intel Xeon)."]}}